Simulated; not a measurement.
{"formula": "In7GaP8", "space_group": "F-43m", "property": "large polarons", "method": {"name": "r²SCAN+rVV10, by Fröhlich's model and Feynman's solution of it, from the band masses, the Born charges and the vibrations at Γ, with the response to a field in r²SCAN", "program": "dft", "known_error": "In our tests on six simple semiconductors and halides, the electrons' coupling lay within 20% of the value that follows from measurements in five (listed by Devreese, arXiv:cond-mat/0004497) and was half of it in CuCl (whose measured phonon we took from memory), and holes, edges of d or f bands and compounds of Pb, Bi or Po weren't tested."}, "notes": ["Spin–orbit coupling is left out. Where the edge is made of the p, d or f levels of In, it can change a mass severalfold, and the other values change with the mass.", "Masses are in electron masses, at the polar phonons' energy from each band edge, and α is the Fröhlich coupling. The model leaves out short-range forces, which can trap a carrier whatever its α."], "caution": "Some of these results are doubtful; see the notes after them.", "structure": {"cell": {"a": 11.661}, "sites": [["In", "4a", 0, 0, 0], ["In", "24g", 0.0004, 0.25, 0.25], ["Ga", "4b", 0.5, 0.5, 0.5], ["P", "16e", 0.3804, 0.3804, 0.3804], ["P", "16e", 0.875, 0.875, 0.875]], "relaxed_in": "r²SCAN+rVV10", "starting_structure": "an ordered model of a disordered alloy, made by putting other elements into a structure from the Materials Project or the Crystallography Open Database and relaxing it with the learned potential PET-OMat"}, "values": {"electron_frohlich_coupling": 0.126, "electron_polaron_binding_meV": 5.4, "electron_polaron_mass_m_e": 0.092, "hole_frohlich_coupling": 0.292, "hole_polaron_binding_meV": 13, "hole_polaron_mass_m_e": 0.54, "mean_longitudinal_polar_phonon_meV": 43}, "ground_state": {"method": "r²SCAN+rVV10", "program": "dft", "energy_above_hull_meV_per_atom": 14, "magnetic_order": "none"}, "notes_on_the_results": {"notes": ["ε∞ is 9.66 and ε₀ is 12.5, and 1/ε∞ − 1/ε₀, as a mean over directions, is 0.0235. The longitudinal polar modes that screen most lie at about 43 meV.", "Electrons: the conductivity mass is 0.090, and α uses ⟨√m⟩² = 0.090. Summed over the polar modes, α is 0.13, and with a mean phonon of 43 meV the length √(ħ/2mω) is 31.4 Å. The polaron is bound by 5.4 meV, and its mass is 0.092.", "Holes: the conductivity mass is 0.52, and α uses ⟨√m⟩² = 0.49, over 3 bands. Summed over the polar modes, α is 0.29, and with a mean phonon of 43 meV the length √(ħ/2mω) is 13.5 Å. The polaron is bound by 12.5 meV, and its mass is 0.54. By direction and band, the masses run from about 0.069 to 2.3 or more, so one mass stands for them only roughly.", "With so narrow a calculated gap, ε∞ and a light band's mass can be far off, and the polarons' values with them.", "The remaining notes are on the crystal's structure and ground state.", "At its size, the gap in r²SCAN+rVV10 is typically 20 to 40% too narrow, by our tests, and can be under half the real one."]}, "run_times": {"this_property": ["r²SCAN+rVV10 finite-difference Γ-point phonons with their ground state (16 atoms, 4×4×4 k-mesh): 44 s on 16 vCPUs (AMD EPYC).", "r²SCAN DFPT permittivity and Born charges with their ground state (16 atoms, 4×4×4 k-mesh, 6×6×6 k-mesh for the density and further k-points of its own for the field's response): 37 s on 16 vCPUs (AMD EPYC).", "r²SCAN+rVV10 single point with band energies (16 atoms, 3×3×3 k-mesh, bands at 49 k-points): 13 s on 16 vCPUs (AMD EPYC).", "Together these used 25 vCPU-minutes."]}}